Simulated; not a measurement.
{"formula": "In2Zr3OF12", "space_group": "R-3m", "property": "spin–orbit splittings at the band edges", "method": {"name": "r²SCAN with spin–orbit coupling", "program": "dft", "known_error": "In our tests on 11 semiconductors with no atom heavier than tellurium, r²SCAN's split-off energies were typically 5% under the measured ones (in Carrier and Wei, arXiv:cond-mat/0403409), while its gaps are usually too narrow, and its spin splittings have had only one test against measurement (Sakano et al., arXiv:1205.3005)."}, "notes": ["The bands, and so the gap, were made self-consistent with spin–orbit coupling, with no atom moved.", "The crystal has an inversion, which with time reversal keeps every level twofold, so no band's spins are split.", "Coordinates of k are in the reciprocal axes of the conventional cell.", "The remaining notes are on the crystal's structure and ground state.", "The gap of a halide in r²SCAN is typically 25 to 35% too narrow, by our tests."], "structure": {"cell": {"a": 7.725, "c": 29.891}, "sites": [["In", "3a", 0, 0, 0], ["In", "3b", 0, 0, 0.5], ["In", "6c", 0, 0, 0.1453], ["Zr", "18h", 0.151, 0.849, 0.2731], ["O", "6c", 0, 0, 0.2886], ["F", "18f", 0.3509, 0, 0], ["F", "18h", 0.1116, 0.8884, 0.5947], ["F", "18h", 0.1424, 0.8576, 0.2058], ["F", "18h", 0.1657, 0.8343, 0.9253]], "relaxed_in": "r²SCAN", "starting_structure": "a guess, made by putting other elements into another crystal's structure, and relaxing or resizing it with learned potentials"}, "values": {"r²SCAN_gap_without_the_coupling_eV": 3.42, "r²SCAN_gap_with_the_coupling_eV": 3.41, "valence_top_at": "near k = (0.33, 0.33, 0)", "conduction_bottom_at": "Γ", "valence_spin_splitting_meV": 0, "valence_spin_splitting_coefficient_α_eV_Å": 0, "conduction_spin_splitting_meV": 0, "conduction_spin_splitting_coefficient_α_eV_Å": 0}, "ground_state": {"method": "r²SCAN", "program": "dft", "energy_above_hull_meV_per_atom": 0, "magnetic_order": "none"}, "notes_on_the_results": {"notes": ["Without the coupling, neither edge is a threefold level that lies clear of the other bands, so no split-off energy is given."]}, "run_times": {"this_property": ["r²SCAN+SOC single point with band energies (36 atoms, 25 k-points, with a search for the band edges over many further k-points): 28 s on 16 vCPUs (AMD EPYC)."]}}